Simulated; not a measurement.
{"formula": "Rb2PdBi2", "space_group": "Cmcm", "property": "electric field gradients and quadrupole couplings", "method": {"name": "r²SCAN+rVV10", "program": "dft", "known_error": "In our tests on 74 crystals, 83 quadrupole couplings of various elements lay typically 10% from the measured ones, and within 25% four times in five, though small ones can be far off."}, "notes": ["The gradients are for atoms at rest. Vzz is the tensor's principal value of largest size. A coupling is the size of eQVzz/h, for the isotope's tabulated quadrupole moment Q (Stone, IAEA, INDC(NDS)-0833, 2021, and for Bi arXiv:2503.19488). A site's number counts its element's sites in the structure's order. The gradients are calculated with harder PAW data than usual, which can change the gradients at elements other than Bi by about a tenth.", "Spin–orbit coupling is left out, which can move the gradients at and beside Bi. In our tests it moved some heavy elements' by next to nothing, and Bi's in Bi₂Se₃ by over half.", "The remaining notes are on the crystal's structure and ground state.", "With spin–orbit coupling a gap in r²SCAN+rVV10 is usually too narrow, so it needn't be nearer the real one than the gap without."], "caution": "The crystal's structure or ground state is in some doubt; see the notes after the results.", "structure": {"cell": {"a": 7.284, "b": 14.94, "c": 6.667}, "sites": [["Rb", "4c", 0, 0.192, 0.25], ["Rb", "4c", 0, 0.6033, 0.25], ["Pd", "4a", 0, 0, 0], ["Bi", "8g", 0.2041, 0.8931, 0.25]], "relaxed_in": "r²SCAN+rVV10", "starting_structure": "a calculated one, made by putting other elements into a structure from the Materials Project or the Crystallography Open Database and relaxing it with the learned potential PET-OMat"}, "values": {"sites": {"Rb1": {"Vzz_1e21_V_per_m2": 5.13, "asymmetry": 0.03, "isotope": "87Rb", "quadrupole_coupling_size_MHz": 16.6, "highest_NQR_line_MHz": 8.28}, "Rb2": {"Vzz_1e21_V_per_m2": -0.87, "asymmetry": 0.76, "isotope": "87Rb", "quadrupole_coupling_size_MHz": 2.81, "highest_NQR_line_MHz": 1.53}, "Pd": {"Vzz_1e21_V_per_m2": null}, "Bi": {"Vzz_1e21_V_per_m2": 55.6, "asymmetry": 0.04, "Vzz_axis": "at 70° to its shortest bond (to Pd)", "isotope": "209Bi", "quadrupole_coupling_size_MHz": 568, "highest_NQR_line_MHz": 94.6}}}, "ground_state": {"method": "r²SCAN+rVV10", "program": "dft", "energy_above_hull_meV_per_atom": 0, "magnetic_order": "none"}, "notes_on_the_results": {"notes": ["In 10²¹ V/m², Vzz comes out as −2.32 (asymmetry 0.57) at Pd. That isn't given as a value, since it's what is left of large parts that cancel, on which our codes have disagreed.", "Among the atoms of Bi, Vzz lies along 2 different directions.", "By Löwdin's projections, Bi's p orbital along the axis of Vzz holds 1.04 electrons, and the two across it 1.37 each on average. These counts move charge from anions to cations, so they compare only between sites with like neighbours, and to about 0.03 electron. In our tests such counts followed large changes of a gradient, but not always those of about 10%.", "The remaining notes are on the crystal's structure and ground state.", "Spin–orbit coupling narrows the gap in r²SCAN+rVV10 little, if at all. In our tests on such compounds of Pb, Bi or Po, that gap was typically 20 to 30% narrower than HSE06's, which may itself be too wide."]}, "run_times": {"this_property": ["r²SCAN+rVV10 single point with electric field gradients (10 atoms, 120 k-points, 800 eV cutoff): 65 s on 4 vCPUs (Intel Xeon).", "r²SCAN+rVV10 single point (10 atoms, 120 k-points): 32 s on 4 vCPUs (Intel Xeon).", "Together these used 6.5 vCPU-minutes."]}}